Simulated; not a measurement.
{"formula": "V3W4Mo4", "space_group": "C2/m", "property": "relaxed structure and formation energy", "method": {"name": "r²SCAN", "program": "dft", "known_error": "On alloys and other crystals with few anions or none in our tests, it missed measured formation enthalpies by 0.05 eV per atom and volumes by 1.5% on average. Its competing phases and elements may have used any of our builds. Put on one zero, their energies agreed within 0.13 meV per atom in nine of ten, but about one magnetic run in fifty ended in another state."}, "notes": ["A learned potential took the relaxation's first steps, and DFT finished it. No distortion of lower symmetry was looked for, except any that an order of spins or orbitals brings, so the crystal may be unstable against one.", "The values with spin–orbit coupling rest on a further run, with no atom moved. All the others leave it out.", "The hull is built from a list of measured and predicted phases of these elements, in the same method. Most of those were relaxed by a learned potential and then loosely by DFT, which in a few left the potential's cell as it was.", "In our tests the cohesive energies of 22 transition metals missed by 0.4 eV per atom on average, and a compound carries its elements' errors in proportion.", "The states at the Fermi level are averaged over about 0.1 eV.", "A label such as V1 counts that element's sites, in the structure's order.", "The formation energy is relative to bcc V, bcc W and bcc Mo.", "Our list of phases has no other structure of this formula, so none was compared."], "structure": {"cell": {"a": 27.917, "b": 4.385, "c": 2.713, "beta": 93.75}, "sites": [["V", "2a", 0, 0, 0], ["V", "4i", 0.3644, 0, 0.9008], ["W", "4i", 0.09, 0, 0.7249], ["W", "4i", 0.2737, 0, 0.1861], ["Mo", "4i", 0.1803, 0, 0.4534], ["Mo", "4i", 0.4549, 0, 0.6351]], "relaxed_in": "r²SCAN", "before_relaxation": {"source": "a calculated one from the Alexandria database", "space_group": "C2/m", "cell": {"a": 28.021, "b": 4.412, "c": 2.732, "beta": 93.85}, "sites": [["V", "2a", 0, 0, 0], ["V", "4i", 0.3644, 0, 0.9022], ["W", "4i", 0.0899, 0, 0.7247], ["W", "4i", 0.2738, 0, 0.1859], ["Mo", "4i", 0.1802, 0, 0.4528], ["Mo", "4i", 0.4549, 0, 0.6352]]}}, "values": {"formation_energy_eV_per_atom": -0.093, "energy_above_hull_meV_per_atom": 16, "cohesive_energy_eV_per_atom": 6.31, "band_gap_eV": 0.0, "states_at_fermi_level_per_eV_per_atom": 0.44, "unenhanced_sommerfeld_coefficient_mJ_per_K2_per_mol_of_atoms": 1.03, "density_g_per_cm3": 12.74, "volume_Å3_per_atom": 15.07, "magnetic_order": "none", "formation_energy_with_spin_orbit_eV_per_atom": -0.084, "band_gap_with_spin_orbit_eV": 0.0, "states_at_fermi_level_with_spin_orbit_per_eV_per_atom": 0.43, "dimensions_of_bonding": 3, "is_polar": false, "nearest_neighbours_Å": {"Mo–Mo": 2.67, "V–Mo": 2.67, "V–W": 2.67, "W–Mo": 2.67}, "neighbours": {"V1": "4 W (2 at 2.67 and 2 at 3.09 Å), 8 Mo (4 at 2.69 and 4 at 3.11 Å) and 2 V at 2.71 Å", "V2": "6 Mo (3 at 2.67, 1 at 3.11 and 2 at 3.12 Å), 6 W (3 at 2.69 to 2.70 and 3 at 3.09 to 3.10 Å) and 2 V at 2.71 Å", "W1": "6 V (3 at 2.67 to 2.70 and 3 at 3.09 to 3.10 Å), 6 Mo (3 at 2.67 to 2.68 and 3 at 3.10 to 3.11 Å) and 2 W at 2.71 Å", "W2": "6 Mo (3 at 2.69 to 2.75 and 3 at 3.12 to 3.18 Å), 2 V at 2.69 and 3.09 Å and 6 W (2 at 2.71, 2 at 2.72 and 2 at 3.12 Å)", "Mo1": "4 V (2 at 2.67 and 2 at 3.12 Å), 8 W (4 at 2.67 to 2.75 and 4 at 3.10 to 3.18 Å) and 2 Mo at 2.71 Å", "Mo2": "4 Mo (1 at 2.67, 2 at 2.71 and 1 at 3.10 Å), 6 V (1 at 2.67, 2 at 2.69 and 3 at 3.11 Å) and 4 W (2 at 2.68 and 2 at 3.11 Å)"}, "lowest_mixture_of_other_formulas": [{"formula": "VMo2", "space_group": "I4/mmm", "share_of_atoms": 0.409, "formation_energy_eV_per_atom": -0.131, "structure_is_from": "Alexandria"}, {"formula": "V2W7", "space_group": "P-3m1", "share_of_atoms": 0.409, "formation_energy_eV_per_atom": -0.087, "structure_is_by_analogy": true}, {"formula": "VWMo2", "space_group": "Fm-3m", "share_of_atoms": 0.182, "formation_energy_eV_per_atom": -0.111, "structure_is_from": "OQMD"}], "energy_above_that_mixture_meV_per_atom": 16}, "notes_on_the_results": {"notes": ["The relaxed crystal is itself among the listed phases, one from Alexandria.", "No lower state came from starting with parallel or opposed spins."]}, "run_times": {"relaxation_and_ground_state": ["The learned potential PET-OMat, first guess at the structure, which DFT may not use (11 atoms): 10 s on 4 vCPUs (AMD EPYC).", "r²SCAN single point, 12 runs: from 8 s (11 atoms, 192 k-points, light settings) to 4.0 min (22 atoms, 130 k-points, spin-polarised, light settings) on 4 vCPUs, summing to 8.8 min.", "r²SCAN relaxation, 2 runs (11 atoms): 40 s (240 k-points, 6 steps) and 70 s (560 k-points, 5 steps) on 4 vCPUs (Intel Xeon 6975P-C).", "r²SCAN single point with band energies (11 atoms, 264 k-points, bands at 350 k-points): 13 s on 16 vCPUs (AMD EPYC).", "r²SCAN single point with density of states (11 atoms, 108 k-points, 864-point k-mesh for the density of states): 46 s on 4 vCPUs (Intel Xeon Platinum 8124M).", "r²SCAN+SOC single point with density of states (11 atoms, 108 k-points, 864-point k-mesh for the density of states): 4 s on one H100 GPU.", "Together these used 50 vCPU-minutes and 4 s of an H100."]}}